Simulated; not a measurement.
{"material": "amorphous B₀.₆Si₀.₄O₁.₄₆N₀.₁₆ on 4H-SiC", "family": "amorphous insulators on GaN and silicon carbide", "design": {"channel": "4H-SiC", "host": "B", "guest": "Si", "share": 0.4, "nitrogen": 0.1}, "what": "one periodic stack of amorphous B₀.₆Si₀.₄O₁.₄₆N₀.₁₆ and 4H-SiC(0001), with two interfaces", "formula": "B27C120H24N9O75Si138", "method": "Quenched from the melt with the learned potential PET-MAD, and partly relaxed in r²SCAN with the channel's inner planes held. The barriers use this stack's line-up, HSE06 edges for the channel, and dielectric-dependent PBE0 edges for the vibrating glass. The channel is two mirrored halves, whose backs are capped with hydrogen and face each other across a gap.", "check_against_measurements": {"summary": "Barriers for holes were compared with 18 photoemission values from three groups, mostly of simple oxides on GaN. A change of insulator within one group's values was 0.63 eV off, against 1.03 eV for predicting no change, but among the metal oxides alone it was hardly better than predicting no change. Barriers for electrons failed the same check (1.6 eV off, no better than no change), and oxynitrides, the interface's own dipole and the other properties are unchecked.", "properties": {"barrier for holes": {"bar": "missed, with an error in a change of 0.63 eV, where 0.5 was allowed and predicting no change gives 1.03", "least_change_taken_as_resolved": "0.65 eV"}}, "failed": {"barrier for electrons": "an error in a change of 1.63 eV, against a bar of 0.50 and 1.60 for predicting no change"}}, "known_limit": "Against 12 measured cases on GaN and SiC, ten of this method's conduction edges were within about 0.8 eV, as often high as low. MgO's was about 3 eV too low, and that of an oxide of Al and Ti 1.5 eV too high. So a change in the barrier for electrons between insulators was no better than predicting none.", "caveats": ["By our own rule, a cell is partly crystallised if its cations' strongest Bragg peak is over half a perfect crystal's. Glassy ones have 0.15 to 0.4 of it, and some lie between.", "The hybrid's gaps of these glasses can miss those of real films by about 2 eV either way. Silica's is 9.9 eV against a measured 8.9 (Afanas'ev and Stesmans, 2000), and MgO's barriers on GaN are 2.3 eV for holes and 0.1 for electrons, against a measured 1.2 and 2.8 (Supardan and colleagues, 2019)."], "quench_ps": 13.8, "partly_crystallised": false, "strongest_bragg_peak_of_the_cations": 0.238, "barriers_ev": {"electrons": 4.543, "holes": 1.611}, "r2scan_gap_at_one_k_point_ev": 1.265, "largest_force_left_ev_angstrom": 0.097, "structure_from_learned_potential": {"lattice_angstrom": [[9.228, 5.328, 0.0], [-9.228, 5.328, 0.0], [0.0, 0.0, 46.117]], "sites_fractional": [["Si", 0.0035, 0.5067, 0.5945], ["Si", 0.1729, 0.8373, 0.5931], ["Si", 0.995, 0.0049, 0.5922], ["Si", 0.1642, 0.3363, 0.5928], ["Si", 0.3357, 0.6683, 0.5926], ["Si", 0.326, 0.1752, 0.5959], ["Si", 0.5017, 0.5036, 0.5954], ["Si", 0.666, 0.8375, 0.593], ["Si", 0.5022, 0.0053, 0.5917], ["Si", 0.6652, 0.3334, 0.5937], ["Si", 0.8364, 0.6741, 0.5942], ["Si", 0.8275, 0.1691, 0.5942], ["C", 0.1688, 0.6706, 0.58], ["C", 0.3327, 0.0078, 0.5819], ["C", 0.1634, 0.1698, 0.5796], ["C", 0.3351, 0.502, 0.5805], ["C", 0.4987, 0.8354, 0.5798], ["C", 0.4979, 0.3355, 0.5818], ["C", 0.6682, 0.6698, 0.5811], ["C", 0.8297, 0.0044, 0.5795], ["C", 0.6667, 0.1707, 0.5785], ["C", 0.8344, 0.5044, 0.5821], ["C", 0.0047, 0.8385, 0.5813], ["C", 0.9971, 0.337, 0.5814], ["Si", 0.1669, 0.6673, 0.5391], ["Si", 0.3328, 0.0018, 0.5397], ["Si", 0.1665, 0.1673, 0.5391], ["Si", 0.3341, 0.5003, 0.5395], ["Si", 0.5, 0.8335, 0.5391], ["Si", 0.4991, 0.3333, 0.5401], ["Si", 0.6666, 0.6667, 0.5398], ["Si", 0.8324, 0.0011, 0.539], ["Si", 0.6671, 0.1673, 0.5387], ["Si", 0.8334, 0.5005, 0.54], ["Si", 0.0011, 0.834, 0.5395], ["Si", 0.999, 0.3338, 0.5397], ["C", 0.1667, 0.5, 0.5261], ["C", 0.3333, 0.8333, 0.5261], ["C", 0.1667, 1.0, 0.5261], ["C", 0.3333, 0.3333, 0.5261], ["C", 0.5, 0.6667, 0.5261], ["C", 0.5, 0.1667, 0.5261], ["C", 0.6667, 0.5, 0.5261], ["C", 0.8333, 0.8333, 0.5261], ["C", 0.6667, 1.0, 0.5261], ["C", 0.8333, 0.3333, 0.5261], ["C", 0.0, 0.6667, 0.5261], ["C", 0.0, 0.1667, 0.5261], ["Si", 0.1667, 0.5, 0.485], ["Si", 0.3333, 0.8333, 0.485], ["Si", 0.1667, 1.0, 0.485], ["Si", 0.3333, 0.3333, 0.485], ["Si", 0.5, 0.6667, 0.485], ["Si", 0.5, 0.1667, 0.485], ["Si", 0.6667, 0.5, 0.485], ["Si", 0.8333, 0.8333, 0.485], ["Si", 0.6667, 1.0, 0.485], ["Si", 0.8333, 0.3333, 0.485], ["Si", 0.0, 0.6667, 0.485], ["Si", 0.0, 0.1667, 0.485], ["C", 0.1667, 0.6667, 0.4714], ["C", 0.3333, 0.0, 0.4714], ["C", 0.1667, 0.1667, 0.4714], ["C", 0.3333, 0.5, 0.4714], ["C", 0.5, 0.8333, 0.4714], ["C", 0.5, 0.3333, 0.4714], ["C", 0.6667, 0.6667, 0.4714], ["C", 0.8333, 0.0, 0.4714], ["C", 0.6667, 0.1667, 0.4714], ["C", 0.8333, 0.5, 0.4714], ["C", 0.0, 0.8333, 0.4714], ["C", 0.0, 0.3333, 0.4714], ["Si", 0.1667, 0.6667, 0.4304], ["Si", 0.3333, 0.0, 0.4304], ["Si", 0.1667, 0.1667, 0.4304], ["Si", 0.3333, 0.5, 0.4304], ["Si", 0.5, 0.8333, 0.4304], ["Si", 0.5, 0.3333, 0.4304], ["Si", 0.6667, 0.6667, 0.4304], ["Si", 0.8333, 0.0, 0.4304], ["Si", 0.6667, 0.1667, 0.4304], ["Si", 0.8333, 0.5, 0.4304], ["Si", 0.0, 0.8333, 0.4304], ["Si", 0.0, 0.3333, 0.4304], ["C", 1.0, 0.5, 0.4169], ["C", 0.1667, 0.8333, 0.4169], ["C", 0.0, 0.0, 0.4169], ["C", 0.1667, 0.3333, 0.4169], ["C", 0.3333, 0.6667, 0.4169], ["C", 0.3333, 0.1667, 0.4169], ["C", 0.5, 0.5, 0.4169], ["C", 0.6667, 0.8333, 0.4169], ["C", 0.5, 1.0, 0.4169], ["C", 0.6667, 0.3333, 0.4169], ["C", 0.8333, 0.6667, 0.4169], ["C", 0.8333, 0.1667, 0.4169], ["Si", 1.0, 0.5, 0.3758], ["Si", 0.1667, 0.8333, 0.3758], ["Si", 0.0, 0.0, 0.3758], ["Si", 0.1667, 0.3333, 0.3758], ["Si", 0.3333, 0.6667, 0.3758], ["Si", 0.3333, 0.1667, 0.3758], ["Si", 0.5, 0.5, 0.3758], ["Si", 0.6667, 0.8333, 0.3758], ["Si", 0.5, 1.0, 0.3758], ["Si", 0.6667, 0.3333, 0.3758], ["Si", 0.8333, 0.6667, 0.3758], ["Si", 0.8333, 0.1667, 0.3758], ["C", 0.1667, 0.6667, 0.3622], ["C", 0.3333, 0.0, 0.3622], ["C", 0.1667, 0.1667, 0.3622], ["C", 0.3333, 0.5, 0.3622], ["C", 0.5, 0.8333, 0.3622], ["C", 0.5, 0.3333, 0.3622], ["C", 0.6667, 0.6667, 0.3622], ["C", 0.8333, 0.0, 0.3622], ["C", 0.6667, 0.1667, 0.3622], ["C", 0.8333, 0.5, 0.3622], ["C", 0.0, 0.8333, 0.3622], ["C", 0.0, 0.3333, 0.3622], ["H", 0.1667, 0.6667, 0.339], ["H", 0.3333, 0.0, 0.339], ["H", 0.1667, 0.1667, 0.339], ["H", 0.3333, 0.5, 0.339], ["H", 0.5, 0.8333, 0.339], ["H", 0.5, 0.3333, 0.339], ["H", 0.6667, 0.6667, 0.339], ["H", 0.8333, 0.0, 0.339], ["H", 0.6667, 0.1667, 0.339], ["H", 0.8333, 0.5, 0.339], ["H", 0.0, 0.8333, 0.339], ["H", 0.0, 0.3333, 0.339], ["Si", 0.0016, 0.5058, 0.9986], ["Si", 0.1621, 0.8272, 0.9992], ["Si", 0.0065, 0.0027, 0.9977], ["Si", 0.1702, 0.3378, 0.9999], ["Si", 0.3349, 0.6647, 0.0002], ["Si", 0.336, 0.1694, 0.0021], ["Si", 0.4967, 0.5011, 0.0013], ["Si", 0.6739, 0.8385, 0.9992], ["Si", 0.4989, 0.0025, 0.9996], ["Si", 0.6666, 0.3336, 0.9999], ["Si", 0.8266, 0.671, 0.9996], ["Si", 0.8299, 0.1604, 0.9998], ["C", 0.1686, 0.6665, 0.0135], ["C", 0.3294, 0.9964, 0.0133], ["C", 0.1675, 0.1691, 0.0128], ["C", 0.3323, 0.5006, 0.0158], ["C", 0.5027, 0.8363, 0.0116], ["C", 0.5029, 0.3371, 0.0145], ["C", 0.6631, 0.6687, 0.014], ["C", 0.8397, 0.0014, 0.0137], ["C", 0.6667, 0.167, 0.0138], ["C", 0.8328, 0.5036, 0.0119], ["C", 0.9991, 0.8338, 0.0125], ["C", 0.998, 0.3341, 0.011], ["Si", 0.1671, 0.6665, 0.0545], ["Si", 0.3323, 0.9986, 0.0545], ["Si", 0.1663, 0.1669, 0.0544], ["Si", 0.333, 0.5, 0.0555], ["Si", 0.5007, 0.834, 0.0539], ["Si", 0.5008, 0.3343, 0.055], ["Si", 0.666, 0.6673, 0.0547], ["Si", 0.8349, 0.0, 0.0544], ["Si", 0.6666, 0.1666, 0.0546], ["Si", 0.8331, 0.5007, 0.054], ["Si", 0.9997, 0.8338, 0.0541], ["Si", 0.9997, 0.3338, 0.0537], ["C", 0.1667, 0.5, 0.0681], ["C", 0.3333, 0.8333, 0.0681], ["C", 0.1667, 1.0, 0.0681], ["C", 0.3333, 0.3333, 0.0681], ["C", 0.5, 0.6667, 0.0681], ["C", 0.5, 0.1667, 0.0681], ["C", 0.6667, 0.5, 0.0681], ["C", 0.8333, 0.8333, 0.0681], ["C", 0.6667, 1.0, 0.0681], ["C", 0.8333, 0.3333, 0.0681], ["C", 0.0, 0.6667, 0.0681], ["C", 0.0, 0.1667, 0.0681], ["Si", 0.1667, 0.5, 0.1092], ["Si", 0.3333, 0.8333, 0.1092], ["Si", 0.1667, 1.0, 0.1092], ["Si", 0.3333, 0.3333, 0.1092], ["Si", 0.5, 0.6667, 0.1092], ["Si", 0.5, 0.1667, 0.1092], ["Si", 0.6667, 0.5, 0.1092], ["Si", 0.8333, 0.8333, 0.1092], ["Si", 0.6667, 1.0, 0.1092], ["Si", 0.8333, 0.3333, 0.1092], ["Si", 0.0, 0.6667, 0.1092], ["Si", 0.0, 0.1667, 0.1092], ["C", 0.1667, 0.6667, 0.1229], ["C", 0.3333, 0.0, 0.1229], ["C", 0.1667, 0.1667, 0.1229], ["C", 0.3333, 0.5, 0.1229], ["C", 0.5, 0.8333, 0.1229], ["C", 0.5, 0.3333, 0.1229], ["C", 0.6667, 0.6667, 0.1229], ["C", 0.8333, 0.0, 0.1229], ["C", 0.6667, 0.1667, 0.1229], ["C", 0.8333, 0.5, 0.1229], ["C", 0.0, 0.8333, 0.1229], ["C", 0.0, 0.3333, 0.1229], ["Si", 0.1667, 0.6667, 0.1638], ["Si", 0.3333, 0.0, 0.1638], ["Si", 0.1667, 0.1667, 0.1638], ["Si", 0.3333, 0.5, 0.1638], ["Si", 0.5, 0.8333, 0.1638], ["Si", 0.5, 0.3333, 0.1638], ["Si", 0.6667, 0.6667, 0.1638], ["Si", 0.8333, 0.0, 0.1638], ["Si", 0.6667, 0.1667, 0.1638], ["Si", 0.8333, 0.5, 0.1638], ["Si", 0.0, 0.8333, 0.1638], ["Si", 0.0, 0.3333, 0.1638], ["C", 1.0, 0.5, 0.1773], ["C", 0.1667, 0.8333, 0.1773], ["C", 0.0, 0.0, 0.1773], ["C", 0.1667, 0.3333, 0.1773], ["C", 0.3333, 0.6667, 0.1773], ["C", 0.3333, 0.1667, 0.1773], ["C", 0.5, 0.5, 0.1773], ["C", 0.6667, 0.8333, 0.1773], ["C", 0.5, 1.0, 0.1773], ["C", 0.6667, 0.3333, 0.1773], ["C", 0.8333, 0.6667, 0.1773], ["C", 0.8333, 0.1667, 0.1773], ["Si", 1.0, 0.5, 0.2184], ["Si", 0.1667, 0.8333, 0.2184], ["Si", 0.0, 0.0, 0.2184], ["Si", 0.1667, 0.3333, 0.2184], ["Si", 0.3333, 0.6667, 0.2184], ["Si", 0.3333, 0.1667, 0.2184], ["Si", 0.5, 0.5, 0.2184], ["Si", 0.6667, 0.8333, 0.2184], ["Si", 0.5, 1.0, 0.2184], ["Si", 0.6667, 0.3333, 0.2184], ["Si", 0.8333, 0.6667, 0.2184], ["Si", 0.8333, 0.1667, 0.2184], ["C", 0.1667, 0.6667, 0.2321], ["C", 0.3333, 0.0, 0.2321], ["C", 0.1667, 0.1667, 0.2321], ["C", 0.3333, 0.5, 0.2321], ["C", 0.5, 0.8333, 0.2321], ["C", 0.5, 0.3333, 0.2321], ["C", 0.6667, 0.6667, 0.2321], ["C", 0.8333, 0.0, 0.2321], ["C", 0.6667, 0.1667, 0.2321], ["C", 0.8333, 0.5, 0.2321], ["C", 0.0, 0.8333, 0.2321], ["C", 0.0, 0.3333, 0.2321], ["H", 0.1667, 0.6667, 0.2553], ["H", 0.3333, 0.0, 0.2553], ["H", 0.1667, 0.1667, 0.2553], ["H", 0.3333, 0.5, 0.2553], ["H", 0.5, 0.8333, 0.2553], ["H", 0.5, 0.3333, 0.2553], ["H", 0.6667, 0.6667, 0.2553], ["H", 0.8333, 0.0, 0.2553], ["H", 0.6667, 0.1667, 0.2553], ["H", 0.8333, 0.5, 0.2553], ["H", 0.0, 0.8333, 0.2553], ["H", 0.0, 0.3333, 0.2553], ["O", 0.8918, 0.013, 0.7264], ["O", 0.7642, 0.9688, 0.8682], ["N", 0.5906, 0.1379, 0.677], ["O", 0.2072, 0.3704, 0.9647], ["B", 0.0511, 0.6659, 0.9497], ["O", 0.8005, 0.1669, 0.6299], ["O", 0.7352, 0.7278, 0.9194], ["N", 0.0858, 0.568, 0.7355], ["N", 0.3235, 0.3908, 0.6761], ["O", 0.0656, 0.4076, 0.8397], ["O", 0.7333, 0.0179, 0.9202], ["Si", 0.7785, 0.8438, 0.7361], ["B", 0.7777, 0.5907, 0.8697], ["O", 0.4682, 0.5047, 0.9657], ["B", 0.4504, 0.0694, 0.6768], ["N", 0.2998, 0.9948, 0.6772], ["B", 0.9562, 0.5659, 0.9003], ["Si", 0.5041, 0.5225, 0.6662], ["O", 0.1146, 0.5671, 0.7897], ["B", 0.6164, 0.4365, 0.8257], ["O", 0.6144, 0.8172, 0.7348], ["B", 0.6866, 0.8192, 0.6558], ["O", 0.1944, 0.1906, 0.8196], ["O", 0.6975, 0.4007, 0.8092], ["B", 0.2533, 0.3108, 0.8894], ["O", 0.296, 0.1861, 0.6314], ["O", 0.827, 0.5165, 0.886], ["O", 0.1956, 0.6635, 0.6795], ["O", 0.4571, 0.1756, 0.919], ["O", 0.9377, 0.2015, 0.7676], ["O", 0.8498, 0.6943, 0.6295], ["O", 0.6641, 0.3108, 0.6288], ["O", 0.9721, 0.0047, 0.6264], ["O", 0.3489, 0.0062, 0.7703], ["O", 0.212, 0.2005, 0.8703], ["O", 0.0481, 0.5213, 0.8912], ["O", 0.0934, 0.9726, 0.7722], ["B", 0.3366, 0.501, 0.9625], ["Si", 0.7707, 0.0946, 0.8889], ["O", 0.2754, 0.458, 0.8023], ["O", 0.2007, 0.0627, 0.9235], ["Si", 0.2558, 0.0827, 0.7619], ["O", 0.7795, 0.2238, 0.8032], ["O", 0.798, 0.4624, 0.7174], ["B", 0.3262, 0.8031, 0.8476], ["N", 0.2806, 0.6811, 0.8356], ["O", 0.6457, 0.125, 0.8767], ["O", 0.5174, 0.0205, 0.6266], ["Si", 0.5499, 0.0539, 0.8477], ["Si", 0.9735, 0.1881, 0.7335], ["O", 0.3237, 0.6612, 0.6286], ["O", 0.3338, 0.63, 0.9648], ["O", 0.9457, 0.7806, 0.8155], ["O", 0.0048, 0.6941, 0.7677], ["Si", 0.765, 0.5741, 0.7006], ["B", 0.7478, 0.9998, 0.9488], ["B", 0.5117, 0.8579, 0.7378], ["B", 0.9261, 0.7261, 0.6546], ["B", 0.7443, 0.7539, 0.9486], ["B", 0.0663, 0.6084, 0.7667], ["B", 0.1893, 0.9023, 0.6572], ["O", 0.0669, 0.1329, 0.6686], ["O", 0.0495, 0.862, 0.6603], ["O", 0.8024, 0.6839, 0.9646], ["B", 0.8607, 0.265, 0.7793], ["O", 0.9612, 0.936, 0.9119], ["O", 0.3618, 0.1767, 0.9675], ["O", 0.927, 0.2381, 0.8855], ["B", 0.2416, 0.9737, 0.7085], ["O", 0.7819, 0.72, 0.7148], ["N", 0.8501, 0.7486, 0.8728], ["O", 0.1375, 0.797, 0.9636], ["O", 0.8186, 0.9213, 0.6677], ["B", 0.2834, 0.3295, 0.7451], ["B", 0.1401, 0.1338, 0.8458], ["B", 0.7012, 0.92, 0.8415], ["O", 0.8079, 0.1264, 0.9649], ["O", 0.5015, 0.4995, 0.6307], ["B", 0.4971, 0.0659, 0.7663], ["O", 0.6107, 0.4829, 0.6836], ["Si", 0.4982, 0.171, 0.9523], ["O", 0.8238, 0.804, 0.7667], ["O", 0.5461, 0.1622, 0.8251], ["O", 0.5864, 0.202, 0.7741], ["O", 0.2064, 0.8237, 0.6323], ["Si", 0.2134, 0.2569, 0.6519], ["O", 0.1699, 0.8346, 0.7171], ["N", 0.1581, 0.28, 0.7255], ["O", 0.0244, 0.008, 0.9619], ["O", 0.6585, 0.838, 0.6278], ["O", 0.5813, 0.6998, 0.6702], ["N", 0.7056, 0.856, 0.9617], ["Si", 0.9661, 0.8107, 0.7812], ["O", 0.9132, 0.2811, 0.7146], ["Si", 0.0594, 0.3936, 0.875], ["O", 0.2691, 0.0866, 0.725], ["Si", 0.9137, 0.4195, 0.7304], ["O", 0.8649, 0.3774, 0.7634], ["B", 0.6549, 0.2516, 0.803], ["O", 0.5453, 0.9832, 0.7516], ["O", 0.211, 0.4111, 0.8869], ["B", 0.33, 0.1838, 0.9185], ["Si", 0.6524, 0.163, 0.6431], ["O", 0.0032, 0.6671, 0.9223], ["O", 0.3783, 0.7709, 0.7239], ["O", 0.89, 0.6288, 0.6754], ["O", 0.3893, 0.4431, 0.728], ["B", 0.2821, 0.374, 0.7068], ["B", 0.9493, 0.0195, 0.6551], ["O", 0.3408, 0.3141, 0.9112], ["Si", 0.1855, 0.529, 0.8173], ["O", 0.1611, 0.3334, 0.6279], ["B", 0.8518, 0.8062, 0.9015], ["O", 0.6471, 0.3118, 0.9642], ["O", 0.6722, 0.5256, 0.8496], ["Si", 0.2099, 0.7048, 0.7153], ["O", 0.7497, 0.8443, 0.8263], ["O", 0.5998, 0.9492, 0.8312], ["O", 0.3806, 0.9345, 0.8577], ["O", 0.4751, 0.3989, 0.819], ["N", 0.3077, 0.2609, 0.7693], ["O", 0.0353, 0.537, 0.6303], ["B", 0.0626, 0.0022, 0.9332], ["O", 0.0177, 0.0064, 0.8476], ["Si", 0.8902, 0.8451, 0.8413], ["Si", 0.3207, 0.3334, 0.8039], ["Si", 0.1879, 0.6549, 0.6452], ["O", 0.4987, 0.0254, 0.9639], ["O", 0.0071, 0.5345, 0.9633]]}, "structure_after_r2scan": {"lattice_angstrom": [[9.228, 5.328, 0.0], [-9.228, 5.328, 0.0], [0.0, 0.0, 46.117]], "sites_fractional": [["Si", 0.0029, 0.5011, 0.5945], ["Si", 0.1716, 0.8311, 0.5935], ["Si", 0.9946, 0.9996, 0.5927], ["Si", 0.1642, 0.3311, 0.5937], ["Si", 0.3356, 0.6638, 0.5927], ["Si", 0.3254, 0.1687, 0.5961], ["Si", 0.5009, 0.4979, 0.5957], ["Si", 0.665, 0.8325, 0.5942], ["Si", 0.5014, 0.0009, 0.5922], ["Si", 0.6643, 0.3287, 0.5943], ["Si", 0.8352, 0.6691, 0.5949], ["Si", 0.8268, 0.1645, 0.5948], ["C", 0.1684, 0.6661, 0.5799], ["C", 0.3316, 0.0023, 0.582], ["C", 0.1627, 0.1652, 0.5799], ["C", 0.3344, 0.4973, 0.5807], ["C", 0.499, 0.832, 0.5801], ["C", 0.4974, 0.3308, 0.5818], ["C", 0.6672, 0.6657, 0.5815], ["C", 0.829, 0.9997, 0.5801], ["C", 0.6661, 0.1668, 0.5787], ["C", 0.8336, 0.5001, 0.5823], ["C", 0.0036, 0.8336, 0.5815], ["C", 0.9972, 0.3322, 0.5817], ["Si", 0.1668, 0.6667, 0.5392], ["Si", 0.3326, 0.0009, 0.5399], ["Si", 0.1663, 0.1666, 0.5394], ["Si", 0.334, 0.4993, 0.5397], ["Si", 0.5001, 0.833, 0.5394], ["Si", 0.499, 0.3325, 0.5403], ["Si", 0.6665, 0.6661, 0.5401], ["Si", 0.8321, 0.0004, 0.5395], ["Si", 0.667, 0.1668, 0.539], ["Si", 0.8332, 0.4997, 0.5403], ["Si", 0.0011, 0.8333, 0.5398], ["Si", 0.9989, 0.3327, 0.54], ["C", 0.1667, 0.5, 0.5261], ["C", 0.3333, 0.8333, 0.5261], ["C", 0.1667, 1.0, 0.5261], ["C", 0.3333, 0.3333, 0.5261], ["C", 0.5, 0.6667, 0.5261], ["C", 0.5, 0.1667, 0.5261], ["C", 0.6667, 0.5, 0.5261], ["C", 0.8333, 0.8333, 0.5261], ["C", 0.6667, 1.0, 0.5261], ["C", 0.8333, 0.3333, 0.5261], ["C", 0.0, 0.6667, 0.5261], ["C", 0.0, 0.1667, 0.5261], ["Si", 0.1667, 0.5, 0.485], ["Si", 0.3333, 0.8333, 0.485], ["Si", 0.1667, 1.0, 0.485], ["Si", 0.3333, 0.3333, 0.485], ["Si", 0.5, 0.6667, 0.485], ["Si", 0.5, 0.1667, 0.485], ["Si", 0.6667, 0.5, 0.485], ["Si", 0.8333, 0.8333, 0.485], ["Si", 0.6667, 1.0, 0.485], ["Si", 0.8333, 0.3333, 0.485], ["Si", 0.0, 0.6667, 0.485], ["Si", 0.0, 0.1667, 0.485], ["C", 0.1667, 0.6667, 0.4714], ["C", 0.3333, 0.0, 0.4714], ["C", 0.1667, 0.1667, 0.4714], ["C", 0.3333, 0.5, 0.4714], ["C", 0.5, 0.8333, 0.4714], ["C", 0.5, 0.3333, 0.4714], ["C", 0.6667, 0.6667, 0.4714], ["C", 0.8333, 0.0, 0.4714], ["C", 0.6667, 0.1667, 0.4714], ["C", 0.8333, 0.5, 0.4714], ["C", 0.0, 0.8333, 0.4714], ["C", 0.0, 0.3333, 0.4714], ["Si", 0.1667, 0.6667, 0.4304], ["Si", 0.3333, 0.0, 0.4304], ["Si", 0.1667, 0.1667, 0.4304], ["Si", 0.3333, 0.5, 0.4304], ["Si", 0.5, 0.8333, 0.4304], ["Si", 0.5, 0.3333, 0.4304], ["Si", 0.6667, 0.6667, 0.4304], ["Si", 0.8333, 0.0, 0.4304], ["Si", 0.6667, 0.1667, 0.4304], ["Si", 0.8333, 0.5, 0.4304], ["Si", 0.0, 0.8333, 0.4304], ["Si", 0.0, 0.3333, 0.4304], ["C", 1.0, 0.5, 0.4169], ["C", 0.1667, 0.8333, 0.4169], ["C", 0.0, 0.0, 0.4169], ["C", 0.1667, 0.3333, 0.4169], ["C", 0.3333, 0.6667, 0.4169], ["C", 0.3333, 0.1667, 0.4169], ["C", 0.5, 0.5, 0.4169], ["C", 0.6667, 0.8333, 0.4169], ["C", 0.5, 1.0, 0.4169], ["C", 0.6667, 0.3333, 0.4169], ["C", 0.8333, 0.6667, 0.4169], ["C", 0.8333, 0.1667, 0.4169], ["Si", 1.0, 0.5, 0.3758], ["Si", 0.1667, 0.8333, 0.3758], ["Si", 0.0, 0.0, 0.3758], ["Si", 0.1667, 0.3333, 0.3758], ["Si", 0.3333, 0.6667, 0.3758], ["Si", 0.3333, 0.1667, 0.3758], ["Si", 0.5, 0.5, 0.3758], ["Si", 0.6667, 0.8333, 0.3758], ["Si", 0.5, 1.0, 0.3758], ["Si", 0.6667, 0.3333, 0.3758], ["Si", 0.8333, 0.6667, 0.3758], ["Si", 0.8333, 0.1667, 0.3758], ["C", 0.1667, 0.6667, 0.3622], ["C", 0.3333, 0.0, 0.3622], ["C", 0.1667, 0.1667, 0.3622], ["C", 0.3333, 0.5, 0.3622], ["C", 0.5, 0.8333, 0.3622], ["C", 0.5, 0.3333, 0.3622], ["C", 0.6667, 0.6667, 0.3622], ["C", 0.8333, 0.0, 0.3622], ["C", 0.6667, 0.1667, 0.3622], ["C", 0.8333, 0.5, 0.3622], ["C", 0.0, 0.8333, 0.3622], ["C", 0.0, 0.3333, 0.3622], ["H", 0.1667, 0.6667, 0.339], ["H", 0.3333, 0.0, 0.339], ["H", 0.1667, 0.1667, 0.339], ["H", 0.3333, 0.5, 0.339], ["H", 0.5, 0.8333, 0.339], ["H", 0.5, 0.3333, 0.339], ["H", 0.6667, 0.6667, 0.339], ["H", 0.8333, 0.0, 0.339], ["H", 0.6667, 0.1667, 0.339], ["H", 0.8333, 0.5, 0.339], ["H", 0.0, 0.8333, 0.339], ["H", 0.0, 0.3333, 0.339], ["Si", 0.0011, 0.5033, 0.9991], ["Si", 0.1618, 0.8255, 0.9996], ["Si", 0.0065, 0.0005, 0.9977], ["Si", 0.1697, 0.3355, 1.0], ["Si", 0.334, 0.6633, 0.0004], ["Si", 0.3352, 0.1672, 0.0022], ["Si", 0.4966, 0.4994, 0.0014], ["Si", 0.6738, 0.8358, 0.9992], ["Si", 0.4981, 0.001, 0.9997], ["Si", 0.665, 0.3309, 0.9999], ["Si", 0.8267, 0.668, 1.0], ["Si", 0.828, 0.1572, 0.9996], ["C", 0.1684, 0.665, 0.014], ["C", 0.3288, 0.9947, 0.0137], ["C", 0.1671, 0.1673, 0.013], ["C", 0.3319, 0.499, 0.016], ["C", 0.5023, 0.8348, 0.0116], ["C", 0.502, 0.3354, 0.0146], ["C", 0.6629, 0.6662, 0.0143], ["C", 0.8395, 0.9996, 0.0138], ["C", 0.6663, 0.1653, 0.0138], ["C", 0.8319, 0.5006, 0.0122], ["C", 0.9988, 0.8321, 0.0128], ["C", 0.9971, 0.3313, 0.011], ["Si", 0.1672, 0.6664, 0.0545], ["Si", 0.3321, 0.9981, 0.0545], ["Si", 0.1661, 0.1666, 0.0543], ["Si", 0.333, 0.4997, 0.0555], ["Si", 0.5006, 0.8337, 0.0538], ["Si", 0.5008, 0.3343, 0.0549], ["Si", 0.6658, 0.6668, 0.0547], ["Si", 0.835, 0.9997, 0.0543], ["Si", 0.6665, 0.1663, 0.0544], ["Si", 0.8327, 0.5, 0.0539], ["Si", 0.9996, 0.8335, 0.054], ["Si", 0.9994, 0.3329, 0.0536], ["C", 0.1667, 0.5, 0.0681], ["C", 0.3333, 0.8333, 0.0681], ["C", 0.1667, 1.0, 0.0681], ["C", 0.3333, 0.3333, 0.0681], ["C", 0.5, 0.6667, 0.0681], ["C", 0.5, 0.1667, 0.0681], ["C", 0.6667, 0.5, 0.0681], ["C", 0.8333, 0.8333, 0.0681], ["C", 0.6667, 1.0, 0.0681], ["C", 0.8333, 0.3333, 0.0681], ["C", 0.0, 0.6667, 0.0681], ["C", 0.0, 0.1667, 0.0681], ["Si", 0.1667, 0.5, 0.1092], ["Si", 0.3333, 0.8333, 0.1092], ["Si", 0.1667, 1.0, 0.1092], ["Si", 0.3333, 0.3333, 0.1092], ["Si", 0.5, 0.6667, 0.1092], ["Si", 0.5, 0.1667, 0.1092], ["Si", 0.6667, 0.5, 0.1092], ["Si", 0.8333, 0.8333, 0.1092], ["Si", 0.6667, 1.0, 0.1092], ["Si", 0.8333, 0.3333, 0.1092], ["Si", 0.0, 0.6667, 0.1092], ["Si", 0.0, 0.1667, 0.1092], ["C", 0.1667, 0.6667, 0.1229], ["C", 0.3333, 0.0, 0.1229], ["C", 0.1667, 0.1667, 0.1229], ["C", 0.3333, 0.5, 0.1229], ["C", 0.5, 0.8333, 0.1229], ["C", 0.5, 0.3333, 0.1229], ["C", 0.6667, 0.6667, 0.1229], ["C", 0.8333, 0.0, 0.1229], ["C", 0.6667, 0.1667, 0.1229], ["C", 0.8333, 0.5, 0.1229], ["C", 0.0, 0.8333, 0.1229], ["C", 0.0, 0.3333, 0.1229], ["Si", 0.1667, 0.6667, 0.1638], ["Si", 0.3333, 0.0, 0.1638], ["Si", 0.1667, 0.1667, 0.1638], ["Si", 0.3333, 0.5, 0.1638], ["Si", 0.5, 0.8333, 0.1638], ["Si", 0.5, 0.3333, 0.1638], ["Si", 0.6667, 0.6667, 0.1638], ["Si", 0.8333, 0.0, 0.1638], ["Si", 0.6667, 0.1667, 0.1638], ["Si", 0.8333, 0.5, 0.1638], ["Si", 0.0, 0.8333, 0.1638], ["Si", 0.0, 0.3333, 0.1638], ["C", 1.0, 0.5, 0.1773], ["C", 0.1667, 0.8333, 0.1773], ["C", 0.0, 0.0, 0.1773], ["C", 0.1667, 0.3333, 0.1773], ["C", 0.3333, 0.6667, 0.1773], ["C", 0.3333, 0.1667, 0.1773], ["C", 0.5, 0.5, 0.1773], ["C", 0.6667, 0.8333, 0.1773], ["C", 0.5, 1.0, 0.1773], ["C", 0.6667, 0.3333, 0.1773], ["C", 0.8333, 0.6667, 0.1773], ["C", 0.8333, 0.1667, 0.1773], ["Si", 1.0, 0.5, 0.2184], ["Si", 0.1667, 0.8333, 0.2184], ["Si", 0.0, 0.0, 0.2184], ["Si", 0.1667, 0.3333, 0.2184], ["Si", 0.3333, 0.6667, 0.2184], ["Si", 0.3333, 0.1667, 0.2184], ["Si", 0.5, 0.5, 0.2184], ["Si", 0.6667, 0.8333, 0.2184], ["Si", 0.5, 1.0, 0.2184], ["Si", 0.6667, 0.3333, 0.2184], ["Si", 0.8333, 0.6667, 0.2184], ["Si", 0.8333, 0.1667, 0.2184], ["C", 0.1667, 0.6667, 0.2321], ["C", 0.3333, 0.0, 0.2321], ["C", 0.1667, 0.1667, 0.2321], ["C", 0.3333, 0.5, 0.2321], ["C", 0.5, 0.8333, 0.2321], ["C", 0.5, 0.3333, 0.2321], ["C", 0.6667, 0.6667, 0.2321], ["C", 0.8333, 0.0, 0.2321], ["C", 0.6667, 0.1667, 0.2321], ["C", 0.8333, 0.5, 0.2321], ["C", 0.0, 0.8333, 0.2321], ["C", 0.0, 0.3333, 0.2321], ["H", 0.1667, 0.6667, 0.2553], ["H", 0.3333, 0.0, 0.2553], ["H", 0.1667, 0.1667, 0.2553], ["H", 0.3333, 0.5, 0.2553], ["H", 0.5, 0.8333, 0.2553], ["H", 0.5, 0.3333, 0.2553], ["H", 0.6667, 0.6667, 0.2553], ["H", 0.8333, 0.0, 0.2553], ["H", 0.6667, 0.1667, 0.2553], ["H", 0.8333, 0.5, 0.2553], ["H", 0.0, 0.8333, 0.2553], ["H", 0.0, 0.3333, 0.2553], ["O", 0.8972, 0.9722, 0.7272], ["O", 0.833, 0.0102, 0.8662], ["N", 0.5899, 0.127, 0.6775], ["O", 0.208, 0.369, 0.9649], ["B", 0.0529, 0.6621, 0.9502], ["O", 0.7986, 0.1604, 0.6304], ["O", 0.7373, 0.72, 0.9195], ["N", 0.0873, 0.5285, 0.7343], ["N", 0.3282, 0.3728, 0.6772], ["O", 0.0623, 0.3919, 0.8409], ["O", 0.7607, 0.0099, 0.9195], ["Si", 0.7826, 0.8035, 0.737], ["B", 0.7814, 0.5689, 0.8698], ["O", 0.4678, 0.5042, 0.966], ["B", 0.4496, 0.052, 0.6772], ["N", 0.2987, 0.9697, 0.6783], ["B", 0.9625, 0.5642, 0.9002], ["Si", 0.5081, 0.5038, 0.6665], ["O", 0.118, 0.5193, 0.7881], ["B", 0.635, 0.4145, 0.8239], ["O", 0.6181, 0.7765, 0.7359], ["B", 0.6883, 0.8036, 0.6563], ["O", 0.258, 0.1517, 0.8244], ["O", 0.7119, 0.3648, 0.8099], ["B", 0.2475, 0.3093, 0.8848], ["O", 0.2952, 0.1731, 0.6317], ["O", 0.8255, 0.4981, 0.8885], ["O", 0.1984, 0.6366, 0.6791], ["O", 0.4555, 0.1693, 0.9186], ["O", 0.944, 0.1654, 0.7667], ["O", 0.8461, 0.6866, 0.6302], ["O", 0.6619, 0.3045, 0.6294], ["O", 0.9727, 0.9928, 0.6269], ["O", 0.3517, 0.9648, 0.7719], ["O", 0.1622, 0.2004, 0.8663], ["O", 0.0661, 0.5416, 0.8884], ["O", 0.0958, 0.9285, 0.7747], ["B", 0.3362, 0.5005, 0.9624], ["Si", 0.7929, 0.0984, 0.8895], ["O", 0.2595, 0.3931, 0.8057], ["O", 0.2026, 0.0904, 0.9234], ["Si", 0.2566, 0.0399, 0.7639], ["O", 0.7886, 0.1872, 0.8023], ["O", 0.8043, 0.4249, 0.714], ["B", 0.3422, 0.7638, 0.8445], ["N", 0.3042, 0.6442, 0.8319], ["O", 0.645, 0.0914, 0.8787], ["O", 0.5154, 0.0148, 0.627], ["Si", 0.5612, 0.0178, 0.8487], ["Si", 0.9789, 0.1492, 0.7328], ["O", 0.3249, 0.6539, 0.6284], ["O", 0.3327, 0.6285, 0.9653], ["O", 0.9492, 0.7355, 0.8167], ["O", 0.0065, 0.6494, 0.7684], ["Si", 0.7702, 0.5406, 0.6991], ["B", 0.7556, 0.9927, 0.9485], ["B", 0.5148, 0.8171, 0.7386], ["B", 0.9259, 0.7105, 0.6549], ["B", 0.7453, 0.7465, 0.9486], ["B", 0.0681, 0.5644, 0.7661], ["B", 0.1871, 0.8863, 0.6579], ["O", 0.0682, 0.1196, 0.6691], ["O", 0.0472, 0.8457, 0.6619], ["O", 0.8029, 0.6772, 0.9651], ["B", 0.8641, 0.2266, 0.7777], ["O", 0.9741, 0.9108, 0.9128], ["O", 0.3595, 0.1718, 0.9677], ["O", 0.9268, 0.261, 0.8911], ["B", 0.2432, 0.9391, 0.7097], ["O", 0.7878, 0.6831, 0.715], ["N", 0.8527, 0.7272, 0.8734], ["O", 0.1379, 0.7941, 0.9642], ["O", 0.8204, 0.9064, 0.6682], ["B", 0.2871, 0.2869, 0.7458], ["B", 0.1665, 0.1046, 0.8474], ["B", 0.7578, 0.9366, 0.8419], ["O", 0.8025, 0.1178, 0.965], ["O", 0.4999, 0.4868, 0.6308], ["B", 0.4997, 0.0252, 0.7674], ["O", 0.6143, 0.4584, 0.6823], ["Si", 0.4942, 0.1671, 0.9521], ["O", 0.826, 0.7595, 0.7674], ["O", 0.5586, 0.1263, 0.826], ["O", 0.5881, 0.1619, 0.7751], ["O", 0.2024, 0.8105, 0.6325], ["Si", 0.2146, 0.2448, 0.6524], ["O", 0.1753, 0.7996, 0.7177], ["N", 0.1641, 0.2429, 0.7259], ["O", 0.0266, 0.0053, 0.9621], ["O", 0.654, 0.8274, 0.629], ["O", 0.5886, 0.6816, 0.671], ["N", 0.7081, 0.8494, 0.9619], ["Si", 0.9676, 0.765, 0.7822], ["O", 0.9177, 0.24, 0.7132], ["Si", 0.0642, 0.399, 0.876], ["O", 0.2701, 0.0482, 0.7271], ["Si", 0.9163, 0.3795, 0.7284], ["O", 0.8625, 0.3347, 0.7611], ["B", 0.6638, 0.2148, 0.8033], ["O", 0.5473, 0.9399, 0.7533], ["O", 0.2139, 0.4146, 0.8894], ["B", 0.3364, 0.1872, 0.9137], ["Si", 0.6506, 0.1567, 0.6436], ["O", 0.0048, 0.6603, 0.923], ["O", 0.3814, 0.7318, 0.7242], ["O", 0.894, 0.6046, 0.6736], ["O", 0.3952, 0.404, 0.7295], ["B", 0.2886, 0.3435, 0.7081], ["B", 0.9507, 0.0059, 0.6556], ["O", 0.359, 0.3081, 0.8993], ["Si", 0.1875, 0.4886, 0.8168], ["O", 0.1625, 0.3242, 0.6289], ["B", 0.8577, 0.7872, 0.9021], ["O", 0.6424, 0.3077, 0.9644], ["O", 0.6856, 0.5021, 0.8482], ["Si", 0.2135, 0.6693, 0.7153], ["O", 0.8158, 0.8703, 0.8264], ["O", 0.6287, 0.9234, 0.8348], ["O", 0.3925, 0.8909, 0.8567], ["O", 0.5026, 0.3919, 0.814], ["N", 0.3057, 0.2173, 0.7704], ["O", 0.035, 0.5259, 0.63], ["B", 0.0672, 0.9998, 0.9332], ["O", 0.0777, 0.9618, 0.8514], ["Si", 0.9244, 0.8256, 0.8425], ["Si", 0.3375, 0.2963, 0.8045], ["Si", 0.1873, 0.6408, 0.6452], ["O", 0.4953, 0.0226, 0.9641], ["O", 0.0087, 0.5315, 0.9641]]}, "definitions": "The barrier for holes is the channel's valence edge less the insulator's, and that for electrons is the insulator's conduction edge less the channel's. By our own rule, the glass's valence edge passes over one filled level for every 20 anions, which in oxides usually puts it 0.2 to 0.7 eV under the highest, and with nitrogen can put it further. Its conduction edge passes over up to as many empty levels that are spread over fewer than ten atoms.", "run_times": ["r²SCAN and HSE06 on the channel's crystal (8 atoms): 8 s on 16 vCPUs (Intel Xeon).", "melt, quench and vibrations of the glass with PET-MAD, 6 runs (131 atoms): 1,328 to 3,482 s each on 4 vCPUs (AMD EPYC, Intel Xeon).", "r²SCAN relaxation of the glass in the DFT code, 6 runs (131 atoms): 194 to 590 s each on 16 vCPUs (Intel Xeon).", "levels of the glass in the DFT code, once with HSE06 and twice with dielectric-dependent PBE0, 6 runs (131 atoms): 362 to 572 s each on 16 vCPUs (Intel Xeon).", "melt and quench of the insulator on the channel with PET-MAD, 10 runs (297 atoms): 783 to 3,584 s each on 16 vCPUs (AMD EPYC, Intel Xeon).", "r²SCAN relaxation of the stack in the DFT code, 10 runs (393 atoms): 177 to 588 s each on 16 vCPUs (Intel Xeon)."]}